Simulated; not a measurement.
{"formula": "Nb2CuP", "space_group": "P2_1/m", "property": "relaxed structure and formation energy", "method": {"name": "r²SCAN", "program": "dft", "known_error": "On compounds other than oxides and halides in our tests, it missed measured formation enthalpies by 0.06 eV per atom and volumes by 1.6% on average. Its competing phases and elements may have used any of our builds. Put on one zero, their energies agreed within 0.13 meV per atom in nine of ten, but about one magnetic run in fifty ended in another state."}, "notes": ["A learned potential took the relaxation's first steps, and DFT finished it. No distortion of lower symmetry was looked for, except any that an order of spins or orbitals brings, so the crystal may be unstable against one.", "The hull is built from a list of measured and predicted phases of these elements, in the same method. Most of those were relaxed by a learned potential and then loosely by DFT, which in a few left the potential's cell as it was.", "In our tests the cohesive energies of 22 transition metals missed by 0.4 eV per atom on average, and a compound carries its elements' errors in proportion.", "The states at the Fermi level are averaged over about 0.1 eV.", "A label such as Nb1 counts that element's sites, in the structure's order.", "The formation energy is relative to bcc Nb, fcc Cu and black P (measured enthalpies usually start from red P or else from white P, which lies higher).", "Our list of phases has no other structure of this formula, so none was compared."], "values": {"formation_energy_eV_per_atom": -0.627, "energy_above_hull_meV_per_atom": 71, "cohesive_energy_eV_per_atom": 5.66, "band_gap_eV": 0.0, "states_at_fermi_level_per_eV_per_atom": 0.31, "unenhanced_sommerfeld_coefficient_mJ_per_K2_per_mol_of_atoms": 0.74, "density_g_per_cm3": 7.9, "volume_Å3_per_atom": 14.73, "magnetic_order": "none", "dimensions_of_bonding": 3, "is_polar": false, "nearest_neighbours_Å": {"Cu–P": 2.25, "Nb–P": 2.58}, "neighbours": {"Nb1": "4 P (3 at 2.59 and 1 at 2.80 Å), 3 Cu (2 at 2.62 and 1 at 2.76 Å) and 7 Nb at 3.02 to 3.44 Å", "Nb2": "3 P (2 at 2.58 and 1 at 2.76 Å), 4 Cu (1 at 2.61, 2 at 2.63 and 1 at 2.75 Å) and 7 Nb at 3.11 to 3.42 Å", "Cu": "2 P at 2.25 Å (104° apart) and 7 Nb at 2.61 to 2.76 Å", "P": "2 Cu at 2.25 Å (104° apart) and 7 Nb at 2.58 to 2.80 Å"}, "shortest_distances_of_other_pairs_Å": {"Cu–Cu": 3.55}, "lowest_mixture_of_other_formulas": [{"formula": "Nb2P", "space_group": "Pmma", "share_of_atoms": 0.75, "formation_energy_eV_per_atom": -0.931, "structure_is_from": "the Materials Project"}, {"formula": "Cu", "share_of_atoms": 0.25}], "energy_above_that_mixture_meV_per_atom": 71}, "structure": {"cell": {"a": 5.05, "b": 3.549, "c": 6.997, "beta": 110.04}, "sites": [["Nb", "2e", 0.1892, 0.25, 0.4286], ["Nb", "2e", 0.1986, 0.25, 0.9203], ["Cu", "2e", 0.6486, 0.25, 0.7845], ["P", "2e", 0.6433, 0.25, 0.2851]], "relaxed_in": "r²SCAN", "before_relaxation": {"source": "a calculated one from the Alexandria database", "space_group": "P2_1/m", "cell": {"a": 5.084, "b": 3.574, "c": 7.04, "beta": 110.08}, "sites": [["Nb", "2e", 0.189, 0.25, 0.4291], ["Nb", "2e", 0.1982, 0.25, 0.9196], ["Cu", "2e", 0.6494, 0.25, 0.785], ["P", "2e", 0.6448, 0.25, 0.2854]]}}, "notes_on_the_results": {"notes": ["Through its 4 P, Nb1 shares edges with 5 Nb, and corners with 14 Nb (Nb–P–Nb 74 to 145°). Through its 3 P, Nb2 shares edges with 3 Nb, and corners with 12 Nb (Nb–P–Nb 74 to 145°). That count leaves out Cu.", "No lower state came from starting with parallel spins."]}, "run_times": {"relaxation_and_ground_state": ["The learned potential PET-MAD, first guess at the structure, which DFT may not use (8 atoms): 9 s on 4 vCPUs (AMD EPYC).", "r²SCAN single point, 4 runs (8 atoms): from 12 s (270 k-points, light settings) to 28 s (270 k-points, spin-polarised, light settings) on 4 vCPUs (Intel Xeon), summing to 79 s.", "r²SCAN single point (8 atoms, 756 k-points): 8 s on 16 vCPUs (AMD EPYC).", "r²SCAN relaxation (8 atoms, 324 k-points, 6 steps): 8 s on 16 vCPUs (AMD EPYC).", "r²SCAN single point with band energies (8 atoms, 378 k-points, bands at 530 k-points): 25 s on 16 vCPUs (Intel Xeon).", "Together these used 17 vCPU-minutes."]}}